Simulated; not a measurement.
{"property": "capture of carriers at a defect's level", "host": "α-Al₂O₃", "formula": "Al2O3", "space_group": "R-3c", "defect": "Ga on a site of Al next to Zn on a site of Al", "symbol": "Ga_Al–Zn_Al", "level": "(+1/0)", "series": ["Capture at the levels of Ga_Al–Zn_Al in α-Al₂O₃", "Capture at the (+1/0) level of Ga_Al in α-Al₂O₃, alone and with a neighbouring defect", "Capture at the (+1/0) level of Zn_Al in α-Al₂O₃, alone and with a neighbouring defect"], "method": "Every value is calculated by DFT, and not measured, in our plane-wave PAW DFT code. Each is under its method's name: the screened hybrid HSE06; DD-r²SCAN, which is r²SCAN with a share of 1/ε∞ = 0.322 of unscreened exact exchange; the middle-range hybrid HISS; or plain r²SCAN, whose gap is too narrow. The cell has 190 sites, on r²SCAN's lattice, with one mean-value k-point and smooth cutoffs centred on 510 eV (HSE06 and HISS) and 540 eV (DD-r²SCAN and r²SCAN). Each charge's start came from a search of many sites, shapes and spins in r²SCAN and HSE06, on an earlier build. HSE06 relaxed those starts. To find two states that a downhill path joins, one charge's structure is then given the other charge and relaxed. Each method relaxed both states at those spins, and followed each along the line through the minima, with closed shells kept unpolarised. Lower electronic states were searched for at both minima's structures, and not at the other points. The points take a looser SCF tolerance than the default, which moved a test's energy by under 0.2 meV. Where the carrier leaves its orbital on the defect, the difference of the two curves is extended as a straight line. Levels have Kumagai and Oba's correction (Phys. Rev. B 89, 195205), and count from that method's own band edges. The ions beyond the cell are added, as a second vibration that a point charge displaces, to the relaxation energies, Huang–Rhys factors, light, barriers and cross-sections. Cross-sections follow Alkauskas, Yan and Van de Walle (Phys. Rev. B 90, 075202), on each method's anharmonic curves. All take HSE06's electron–phonon coupling with the bands within 26 meV of the edge, uncorrected for the cell's charge, and a point charge's Sommerfeld factor at HSE06's harmonic mean mass. That analysis is by our own code. There is no spin–orbit coupling, dispersion term, vibrational entropy or narrowing of the gap by vibrations.", "lab_check": {"result": "This kind missed most of the marks that were set before it was compared with measurements. Only its levels passed. The figures are HSE06's, mostly for Si, Ge and GaN, and no gate oxide or silicon nitride was checked.", "levels": "Passed in HSE06 and DD-r²SCAN, and missed in the other two. 55 of 57 were found, and missed by 0.13 eV on average (10% of the gap), and by up to 0.67. DD-r²SCAN's missed by 0.13, HISS's by 0.18 and r²SCAN's by 0.28. Differences within a host missed by 0.14 eV, which is 90% of their mean size, though those over 0.2 eV had the right sign in 93% of pairs. The only three in oxides (Ga₂O₃ and ZnO) were all about 0.4 eV too shallow (34 to 71% of their depth). HSE06's gaps of GaN and AlN are 8% too narrow, and the other hybrids' 5 to 16% too wide. Oxides' gaps may be further off.", "relaxation_energies": "Missed. 20 were too large by 0.17 eV on average (53% of the measured mean), as an offset and not a factor, and the other hybrids' were larger still. In GaN about 0.07 eV of that comes from how the measured ones are defined. Changes within a host were good to 28%, and those over 0.1 eV had the right sign in 96% of pairs. Ten phonon energies were 37% too low, largely as they leave out the ions beyond the cell.", "light": "Missed. All 16 energies were too low, by 0.45 eV on average (17%; DD-r²SCAN's missed by 12% and HISS's by 11%) and by up to 1.3 in ZnO, though changes over 0.2 eV within a host all had the right sign. Ten widths in GaN were within 11% on average, but their order was unreliable.", "cross_sections": "Missed badly. 30 of 44 got a value. The 16 that release under three times their relaxation energy were off by a median factor of 10, and by up to 10⁵. The other 14 were off by a median factor of about 6,000, and by up to 10¹⁰ or more, nearly all too low, as were all 7 at attractive centres.", "barriers": "Missed. The cross-sections' own had a value for only 11, which missed by 0.02 eV on average, or as much as their size. Of the 16 classical barriers on the curves, 8 were under 0.1 eV, and the rest were 0.12 to 2.3 eV. So a high barrier or a small cross-section here doesn't show that the real capture is slow."}, "known_error": "A random sample, of 69 levels of 25 defects, was repeated in HSE06 in a cell about twice as large, at one k-point. In gaps over 2 eV the levels moved by 0.3% of the gap on average, the relaxation energies by 1.5% of their mean and the barriers by 5% of theirs. In narrower gaps those were 1.3%, 7% and 27%, the last mostly in a few cases. Cross-sections typically moved under twofold, but at worst by over 10⁵ (in Ge). By the later, fuller set of those repeats, about one in nine distances between the minima, and one in seven Huang–Rhys factors, moved by 10% or more. Searching 26 crossings in all coordinates changed their barriers by about 20% of their mean, and lowered 5 by over 0.1 eV. In a small cell, VASP's HSE06 repeated 172 sums of the two relaxation energies to 0.3% of their mean in the wider gaps, and to 0.5% in the narrower. In one more it ended in another electronic state, and was 55% higher. A barrier that rests on an extended curve is rough. Searching 61 defects again, with three times the random moves, found a lower state at 7 of their 183 stable charges (4%).", "definitions": "Q is the mass-weighted distance along the straight line from the higher charge's minimum (x = 0) to the lower's (x = 1). A charge's relaxation energy is its energy at the other's structure above its own minimum. Its phonon energy is from the cell's curvature along Q about that minimum, and its Huang–Rhys factor counts the phonons in its relaxation. A barrier on the curves is the least classical energy at which the two states meet, with the carrier at its band's edge. Tunnelling or a crossing off the line can make a real activation energy far lower, and a repulsive centre's field adds to it. Marcus's is (released − λ)²/4λ, for the mean relaxation energy λ, where the two are within twofold. A capture is inverted if it releases more than the final charge's relaxation energy. Light's energies are vertical ones, between the level and that band's edge. They're given where they lie in the gap and both charges keep the carrier on the defect, and don't show that it glows. A width is at half height, for a Gaussian. It takes one vibration along the line for all those in the cell, and so is narrower than they would give wherever soft and stiff ones both take part. A cross-section is for direct capture by many phonons alone, into one final structure, and is the coefficient over √(3kT/m), with the density-of-states mass. It leaves out capture through excited or hydrogen-like states, other vibrations, Auger capture and light, so a real one can be far larger. The carrier is taken to be in its band, though many oxides trap holes by themselves. A host's atom between the sites, with an empty site beside it, has sometimes just swung aside by about 1 Å, with its bonds whole. A small v is a vacancy.", "notes_with_values_in_HSE06_unless_they_name_another_method": ["Some of these results are doubtful; see the notes after them."], "band_gap_eV": {"HSE06": 8.11, "DD-r²SCAN": 10.15, "HISS": 9.45, "r²SCAN": 7.15}, "level_above_valence_band_eV": {"HSE06": 0.61, "DD-r²SCAN": 1.58, "HISS": 1.05, "r²SCAN": 0.25}, "distance_between_the_minima_u½Å": {"HSE06": 1.09, "DD-r²SCAN": 1.94, "HISS": 1.89, "r²SCAN": 0.81}, "longest_move_of_an_atom_Å": {"HSE06": 0.08, "DD-r²SCAN": 0.15, "HISS": 0.14, "r²SCAN": 0.06}, "part_of_each_relaxation_energy_from_ions_beyond_the_cell_eV": 0.39, "states": [{"charge": 1, "net_spin_μB": 2, "structure_in_HSE06": "One Zn lies on a 6-fold site of Al, with 6 O at 1.92 to 2.23 Å. One Ga lies on a 6-fold site of Al, with 6 O at 1.88 to 2.07 Å. Those two atoms are 3.53 Å apart.", "relaxation_energy_eV": {"HSE06": 0.73, "DD-r²SCAN": 1.18, "HISS": 1.12, "r²SCAN": 0.58}, "phonon_energy_meV": {"HSE06": 50, "DD-r²SCAN": 48, "HISS": 49, "r²SCAN": 51}, "Huang_Rhys_factor": {"HSE06": 10.0, "DD-r²SCAN": 20.0, "HISS": 19.0, "r²SCAN": 7.3}}, {"charge": 0, "net_spin_μB": 1, "structure_in_HSE06": "One Zn lies on a 6-fold site of Al, with 6 O at 1.91 to 2.23 Å. One Ga lies on a 6-fold site of Al, with 6 O at 1.90 to 2.06 Å. Those two atoms are 3.47 Å apart.", "relaxation_energy_eV": {"HSE06": 0.81, "DD-r²SCAN": 1.58, "HISS": 1.57, "r²SCAN": 0.63}, "phonon_energy_meV": {"HSE06": 55, "DD-r²SCAN": 54, "HISS": 55, "r²SCAN": 57}, "Huang_Rhys_factor": {"HSE06": 11.0, "DD-r²SCAN": 26.0, "HISS": 25.0, "r²SCAN": 7.7}}], "electron_capture": {"reaction": "Ga_Al–Zn_Al(+1) + e⁻ → Ga_Al–Zn_Al(0)", "centre": "attractive", "energy_released_eV": {"HSE06": 7.5, "DD-r²SCAN": 8.57, "HISS": 8.4, "r²SCAN": 6.9}, "barrier_rests_on_an_extended_curve_in": "HSE06, DD-r²SCAN, HISS and r²SCAN", "barrier_on_the_curves_eV": {"HSE06": "over 2.5", "DD-r²SCAN": "over 2.5", "HISS": "over 2.5", "r²SCAN": "over 2.5"}, "Marcus's_barrier_eV": {"HSE06": "over 2.5", "DD-r²SCAN": "over 2.5", "HISS": "over 2.5", "r²SCAN": "over 2.5"}, "emitted_light_eV": {"HSE06": 6.69, "DD-r²SCAN": 6.99, "HISS": 6.83, "r²SCAN": 6.27}, "its_width_at_0_K_eV": {"HSE06": 0.61, "DD-r²SCAN": 0.75, "HISS": 0.75, "r²SCAN": 0.55}, "absorbed_light_that_frees_the_carrier_eV": {"DD-r²SCAN": 9.76}, "doubts_on_the_cross_section": "In HSE06 the capture releases over three times its relaxation energy, where one vibration gives far too little, and other routes usually take over. An attractive centre often captures much faster through its hydrogen-like states.", "direct_multiphonon_cross_section_at_300_K_cm²": {"HSE06": "under 1e-24", "r²SCAN": "under 1e-24"}, "in_HSE06": {"coupling_eV_per_u½Å": 0.014, "coupling_taken_at": "Ga_Al–Zn_Al(0)", "Sommerfeld_factor_at_300_K": 10.0}}, "hole_capture": {"reaction": "Ga_Al–Zn_Al(0) + h⁺ → Ga_Al–Zn_Al(+1)", "centre": "neutral", "energy_released_eV": {"HSE06": 0.61, "DD-r²SCAN": 1.58, "HISS": 1.05, "r²SCAN": 0.25}, "barrier_rests_on_an_extended_curve_in": "DD-r²SCAN", "barrier_on_the_curves_eV": {"HSE06": 0.01, "DD-r²SCAN": 0.02, "HISS": 0.0, "r²SCAN": 0.05}, "Marcus's_barrier_eV": {"HSE06": 0.01, "DD-r²SCAN": 0.01, "HISS": 0.02, "r²SCAN": 0.05}, "emitted_light_eV": {"DD-r²SCAN": 0.39}, "absorbed_light_that_frees_the_carrier_eV": {"HSE06": 1.43, "DD-r²SCAN": 3.16, "HISS": 2.61, "r²SCAN": 0.88}, "direct_multiphonon_cross_section_at_300_K_cm²": {"HSE06": 7.3e-17, "r²SCAN": 1.4e-17}, "in_HSE06": {"coupling_eV_per_u½Å": 0.0047, "coupling_taken_at": "Ga_Al–Zn_Al(+1)", "Sommerfeld_factor_at_300_K": 1.0, "coefficient_at_300_K_cm³_per_s": 5.8e-10, "cross_section_cm²": {"150 K": 1.1e-16, "450 K": 5.5e-17}, "its_activation_energy_near_300_K_eV": -0.02}}, "agreement_between_methods": {"the_level_lies": {"in the gap's lower half": "HSE06, DD-r²SCAN, HISS and r²SCAN"}, "the_lower_barrier_on_the_curves_is": {"the hole's": "HSE06, DD-r²SCAN, HISS and r²SCAN"}, "the_electron's_capture_is": {"inverted": "HSE06, DD-r²SCAN, HISS and r²SCAN"}, "the_hole's_capture_is": {"not inverted": "HSE06, HISS and r²SCAN", "inverted": "DD-r²SCAN"}, "range_of_λ_among_the_hybrids_as_percent_of_its_mean": 52}, "atoms_in_HSE06": {"orbital_that_takes_the_carrier": "By Löwdin's projections at x = 0.5 and one k-point, which can make like atoms differ, it has 22% on O10 (mostly p), 16% on O7 (mostly p), 14% on O5 (mostly p), 14% on O4 (mostly p) and 10% on Zn1 (mostly d), and 3% on the half of the atoms that is furthest from the defect.", "bonds_and_near_distances_that_change_most_Å_from_+1_to_0": ["O10–Zn1 2.067 → 2.154", "O7–Zn1 2.038 → 2.113", "O10–Al4 1.912 → 1.842", "O4–Ga1 2.075 → 2.007", "O9–Al1 1.936 → 1.992", "Al3–O5 1.959 → 1.905"], "columns": "atom | place at x = 0, in Å from the defect's middle | move to x = 1, in Å | moments at x = 0 and 1, in μB | Bader charges likewise", "nearest_atoms": ["Zn1 | -0.02 -1.39 -1.09 | 0.01 0.00 0.07 | 0.18 0.08 | 1.47 1.42", "Ga1 | 0.02 1.39 1.09 | 0.02 0.00 -0.03 | 0.00 0.00 | 2.04 2.04", "O1 | -0.74 2.92 1.87 | 0.01 -0.01 0.00 | 0.00 0.00 | -1.61 -1.62", "O2 | -0.93 -0.06 1.85 | 0.00 0.01 0.00 | 0.00 0.00 | -1.61 -1.62", "O3 | 1.74 1.26 1.87 | 0.01 0.01 0.01 | 0.01 0.00 | -1.61 -1.62", "O4 | 0.84 0.17 -0.37 | 0.01 0.04 0.02 | 0.18 0.05 | -1.41 -1.52", "O5 | 1.00 -2.82 -0.32 | 0.03 -0.04 0.03 | 0.15 0.02 | -1.50 -1.62", "O6 | -1.76 -1.49 -0.29 | 0.00 0.00 0.01 | 0.03 0.05 | -1.61 -1.60", "O7 | -0.74 -2.62 -2.54 | 0.00 -0.03 -0.01 | 0.20 0.03 | -1.49 -1.64", "O8 | -1.45 1.35 -0.35 | -0.01 0.01 0.00 | 0.00 0.00 | -1.65 -1.66", "O9 | 0.76 2.67 -0.34 | -0.01 0.03 -0.01 | 0.03 0.01 | -1.64 -1.65", "O10 | -0.66 -0.08 -2.56 | -0.03 0.02 -0.02 | 0.27 0.03 | -1.44 -1.65", "O11 | 1.60 -1.42 -2.62 | -0.01 0.01 0.04 | 0.56 0.56 | -1.19 -1.20", "Al1 | 0.04 1.41 -1.62 | -0.02 -0.04 -0.02 | 0.00 0.00 | 2.59 2.59", "Al2 | 0.00 -1.36 -3.87 | -0.03 0.01 0.07 | 0.01 0.00 | 2.59 2.59", "Al3 | 2.41 -2.75 1.04 | -0.01 -0.01 -0.01 | 0.00 0.00 | 2.59 2.59", "Al4 | -2.40 0.01 -3.34 | 0.04 0.01 0.01 | 0.01 0.00 | 2.59 2.59"]}, "curves_in_HSE06": {"columns": "x | Q in u½Å | the cell's energy in eV above its own minimum, of Ga_Al–Zn_Al(+1) | of Ga_Al–Zn_Al(0). Brackets mark a point that the curve leaves out, as one charge's electrons are changing their state there or before it, and a dash one that wasn't obtained.", "points": ["-2.62 | -2.86 | 2.606 | –", "-1.94 | -2.11 | 1.405 | –", "-1.28 | -1.40 | 0.606 | (1.978)", "-0.63 | -0.69 | 0.145 | (1.105)", "0.00 | 0.00 | 0.000 | 0.420", "0.25 | 0.27 | 0.022 | 0.237", "0.50 | 0.55 | 0.087 | 0.105", "0.75 | 0.82 | 0.193 | 0.026", "1.00 | 1.09 | 0.336 | 0.000", "1.58 | 1.72 | (0.765) | 0.141", "2.19 | 2.38 | (1.271) | 0.603", "2.80 | 3.06 | – | 1.402", "3.45 | 3.76 | – | 2.596"]}, "host_crystal": {"primitive_cell_Å": ["-4.7596 0.0000 0.0000", "2.3798 -4.1219 0.0000", "-2.3798 1.3740 4.3321"], "supercell_matrix": [[-2, -3, -1], [0, 2, -1], [3, 0, -1]], "nearest_image_Å": 12.7, "means_over_directions_in_r²SCAN": {"optical_permittivity": 3.1, "static_permittivity": 10.1, "mean_longitudinal_optical_phonon_meV": 108}, "masses_of_one_band_and_valley_in_HSE06": {"electron": {"density_of_states": 0.38, "harmonic_mean": 0.38}, "hole": {"density_of_states": 2.1, "harmonic_mean": 0.9}}}, "notes_on_the_results": {"notes_with_values_in_HSE06_unless_they_name_another_method": ["In DD-r²SCAN and HISS an atom ended over 0.25 Å from its start, so the values are for another structure than HSE06's.", "In DD-r²SCAN the carrier changes its orbital on the defect between the minima. The curves keep to one orbital, so barriers beyond that change are less sure.", "In r²SCAN a second electron changes its orbital between the two states, so a real capture probably passes through an excited state."]}, "run_times": ["HSE06 relaxation and search for lower electronic states in our DFT code, 3 runs (190 atoms): 23 to 35 s each on one H100.", "HSE06 in our DFT code: both charges' relaxations, the points of both curves, and the searches for lower electronic states (190 atoms): 229 s on one H100.", "HSE06 relaxation of the perfect supercell, and band edges in the primitive cell, in our DFT code (190 atoms): 22 s on one H200.", "HSE06 electron–phonon couplings with the band edges in our DFT code (190 atoms): 153 s on one H100.", "DD-r²SCAN in our DFT code: both charges' relaxations, the points of both curves, and the searches for lower electronic states (190 atoms): 335 s on one H100.", "DD-r²SCAN relaxation of the perfect supercell, and band edges in the primitive cell, in our DFT code (190 atoms): 14 s on one H200.", "HISS in our DFT code: both charges' relaxations, the points of both curves, and the searches for lower electronic states (190 atoms): 297 s on one H100.", "HISS relaxation of the perfect supercell, and band edges in the primitive cell, in our DFT code (190 atoms): 28 s on one H200.", "r²SCAN in our DFT code: both charges' relaxations, the points of both curves, and the searches for lower electronic states (190 atoms): 1,051 s on 32 vCPUs (AMD EPYC 9755).", "r²SCAN relaxation of the perfect supercell, and band edges in the primitive cell, in our DFT code (190 atoms): 12 s on 32 vCPUs (AMD EPYC)."]}